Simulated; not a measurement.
{"formula": "AgPO3", "space_group": "P2_1/c", "property": "electric field gradients and quadrupole couplings", "method": {"name": "r²SCAN", "program": "dft", "known_error": "In our tests on 74 crystals, 83 quadrupole couplings of various elements lay typically 10% from the measured ones, and within 25% four times in five, though small ones can be far off."}, "notes": ["The gradients are for atoms at rest. Vzz is the tensor's principal value of largest size. A coupling is the size of eQVzz/h, for the isotope's tabulated quadrupole moment Q (Stone, IAEA, INDC(NDS)-0833, 2021). A site's number counts its element's sites in the structure's order.", "The remaining notes are on the crystal's structure and ground state.", "r²SCAN puts Cu's and Ag's filled d levels too high, so such a compound's gap is typically 0.8 to 1.5 eV too narrow, and can close."], "values": {"sites": {"Ag1": {"Vzz_1e21_V_per_m2": 4.57, "asymmetry": 0.66}, "Ag2": {"Vzz_1e21_V_per_m2": -6.08, "asymmetry": 0.78}, "P1": {"Vzz_1e21_V_per_m2": -7.2, "asymmetry": 0.64}, "P2": {"Vzz_1e21_V_per_m2": -7.45, "asymmetry": 0.59}, "O1": {"Vzz_1e21_V_per_m2": 7.44, "asymmetry": 0.71, "Vzz_axis": "towards a neighbouring P", "isotope": "17O", "quadrupole_coupling_size_MHz": 4.6, "highest_NQR_line_MHz": 1.28}, "O2": {"Vzz_1e21_V_per_m2": 8.23, "asymmetry": 0.07, "Vzz_axis": "towards a neighbouring P", "isotope": "17O", "quadrupole_coupling_size_MHz": 5.09, "highest_NQR_line_MHz": 1.53}, "O3": {"Vzz_1e21_V_per_m2": 8.01, "asymmetry": 0.18, "Vzz_axis": "towards a neighbouring P", "isotope": "17O", "quadrupole_coupling_size_MHz": 4.96, "highest_NQR_line_MHz": 1.48}, "O4": {"Vzz_1e21_V_per_m2": 13.9, "asymmetry": 0.39, "Vzz_axis": "at 22° to its shortest bond (to P)", "isotope": "17O", "quadrupole_coupling_size_MHz": 8.6, "highest_NQR_line_MHz": 2.51}, "O5": {"Vzz_1e21_V_per_m2": 12.7, "asymmetry": 0.61, "Vzz_axis": "at 27° to its shortest bond (to P)", "isotope": "17O", "quadrupole_coupling_size_MHz": 7.89, "highest_NQR_line_MHz": 2.23}, "O6": {"Vzz_1e21_V_per_m2": 8.25, "asymmetry": 0.5, "Vzz_axis": "towards a neighbouring P", "isotope": "17O", "quadrupole_coupling_size_MHz": 5.1, "highest_NQR_line_MHz": 1.47}}}, "structure": {"cell": {"a": 7.348, "b": 5.972, "c": 13.643, "beta": 118.53}, "sites": [["Ag", "4e", 0.0068, 0.1737, 0.1208], ["Ag", "4e", 0.2323, 0.0869, 0.4644], ["P", "4e", 0.242, 0.696, 0.2284], ["P", "4e", 0.435, 0.6065, 0.6115], ["O", "4e", 0.1166, 0.6379, 0.7525], ["O", "4e", 0.1339, 0.5512, 0.1267], ["O", "4e", 0.2449, 0.0323, 0.0443], ["O", "4e", 0.3617, 0.5461, 0.3376], ["O", "4e", 0.4341, 0.6829, 0.7246], ["O", "4e", 0.4777, 0.7, 0.0569]], "relaxed_in": "r²SCAN", "starting_structure": "a measured one from the Crystallography Open Database"}, "ground_state": {"method": "r²SCAN", "program": "dft", "energy_above_hull_meV_per_atom": 0, "magnetic_order": "none"}, "notes_on_the_results": {"notes": ["By Löwdin's projections, O4's p orbital along the axis of Vzz holds 1.47 electrons, and the two across it 1.81 each on average; O5's p orbital along the axis of Vzz holds 1.48 electrons, and the two across it 1.80 each on average; O6's p orbital along the axis of Vzz holds 1.57 electrons, and the two across it 1.77 each on average. These counts move charge from anions to cations, so they compare only between sites with like neighbours, and to about 0.03 electron. In our tests such counts followed large changes of a gradient, but not always those of about 10%."]}, "run_times": {"this_property": ["r²SCAN single point with electric field gradients (40 atoms, 80 k-points): 16 s on 16 vCPUs (AMD EPYC).", "r²SCAN single point (40 atoms, 80 k-points): 30 s on 16 vCPUs (AMD EPYC).", "Together these used 12 vCPU-minutes."]}}